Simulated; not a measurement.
{"formula": "AuAsS4", "space_group": "P-1", "property": "Bader charges", "method": {"name": "r²SCAN+rVV10, with Bader's analysis of the density", "program": "our DFT code", "known_error": "In our tests on over 100 crystals, our DFT code's and VASP's mean charges of an element differed by 0.01 e in the median, and by about 0.3 e at most, in perchlorates, where our DFT code's match a calculation with all the electrons."}, "notes": ["A Bader charge is not an oxidation state: in a salt it's usually smaller, and in an alloy it also counts how the atoms share the space.", "Our own script averages the atoms' charges, and gives any maximum of the density on a bond between two like atoms of a non-metal or metalloid to those atoms.", "The values leave out spin–orbit coupling.", "The remaining notes are on the crystal's structure and ground state.", "The gap in r²SCAN+rVV10 is typically 20 to 30% too narrow, by our tests."], "caution": "The crystal's structure or ground state is in some doubt; see the notes after the results.", "structure": {"cell": {"a": 5.784, "b": 7.129, "c": 7.986, "alpha": 77.35, "beta": 90.83, "gamma": 80.56}, "sites": [["Au", "1a", 0, 0, 0], ["Au", "1h", 0.5, 0.5, 0.5], ["As", "2i", 0.2186, 0.7371, 0.7477], ["S", "2i", 0.1064, 0.2509, 0.1194], ["S", "2i", 0.1883, 0.7654, 0.4708], ["S", "2i", 0.3332, 0.9794, 0.833], ["S", "2i", 0.4632, 0.4594, 0.7987]], "relaxed_in": "r²SCAN+rVV10", "starting_structure": "a calculated one from the Alexandria database"}, "values": {"mean_charges_e": {"Au": 0.45, "As": 1.19, "S": -0.41}, "mean_basin_volumes_Å3": {"Au": 24.4, "As": 14.8, "S": 29.0}}, "ground_state": {"method": "r²SCAN+rVV10", "program": "our DFT code", "energy_above_hull_meV_per_atom": 110, "magnetic_order": "none"}, "notes_on_the_results": {"notes": ["The basins leave out 2% of the cell, where the density is under 0.001 electrons per bohr³.", "The remaining notes are on the crystal's structure and ground state.", "The crystal's relaxation moved far from the starting structure."]}, "run_times": {"this_property": ["Our DFT code, r²SCAN+rVV10 single point with Bader charges (12 atoms, 140 k-points): 16 s on 16 vCPUs (AMD EPYC)."]}}